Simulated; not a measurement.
{"reaction": "[Ni(H₂O)₆]²⁺ + C₄H₅NO₄²⁻ ⇌ [Ni(C₄H₅NO₄)(H₂O)₃] + 3 H₂O", "what": "Binding of C₄H₅NO₄²⁻, to give Ni(II) with 1 × L-aspartate, at a net charge of 0", "ligand": {"name": "L-aspartate", "as_a_neutral_molecule": "C₄H₇NO₄", "SMILES_without_its_movable_protons,_and_with_its_donors_numbered": "[NH2:1][C@@H](CC([O-:4])=[O:5])C([O-:2])=[O:3]"}, "about": "An equilibrium in water at 25 °C and infinite dilution, of the sort that decides what wet etches, cleans and polishes dissolve and keep in solution. A complex here has one central atom, and is given in its lowest form found, with whatever number of bound waters that has. Ions and ligands are crossed to fill series, so many of these species would really precipitate, polymerise or react further, or form too slowly to be seen, and none of that is considered.", "series": ["Binding of C₄H₅NO₄²⁻, to give M(II) with 1 × L-aspartate, at a net charge of 0", "Binding of L, with a charge of −2, to give Ni(II) with 1 × L, at a net charge of 0", "Binding of C₄H₅NO₄²⁻, to give Ni(II) with n × L-aspartate, at a net charge of +2 − 2n"], "method": {"solvent": "There are two models of the water, both inside a continuum. The fuller one gives each solute 12 explicit outer waters, beyond any that are bound to its centre. The other has no outer waters. The continuum has no hydrogen bonds, and hydrates small or highly charged ions too weakly, so without outer waters a reaction that neutralises charge is often too favourable by many powers of ten.", "structures": "The learned potential OrbMol-v2, with a cheap continuum and corrections from DFT, searched the number of bound waters, the donors, the protons' places, the shape and the conformation. The lowest forms were then relaxed in B3LYP-D4 by PySCF, in C-PCM water with SMD's radii, with def2-SVP on H to F, def2-TZVP on heavier atoms (less the main groups' f functions), and diffuse functions on N, chalcogens and halogens. They were ranked by their free energy in ωB97M-V, the main method, less 8 kJ/mol for each bound water, which is our estimate of its gain from outer waters. The lowest was given outer waters, as were any close second and any likely form with one or two more bound waters, which may last only among outer ones. The lowest of those was then taken, by that method and the potential's vibrations, or by DFT's own where those were in doubt. It's used in every method. The model with no outer waters uses the form from which that cluster was begun, which needn't be its own lowest. Except under its clusters, a species is described below as it is with no outer waters.", "outer_waters": "The learned potential searched about 250 arrangements of the outer waters on that form, and B3LYP-D4 relaxed the whole of the likeliest cluster in which the solute keeps its protons and ligands. Its vibrations are from one-sided differences of DFT's forces, less the potential's estimate of their anharmonic error. A solute X has the chemical potential of X(H₂O)₁₂, less that of (H₂O)₁₂ at a twelfth of the liquid's concentration. One minimum so stands for the liquid's many arrangements. Bound waters may come off as it relaxes, which leaves more than 12 outer ones, and those further ones are subtracted at water's own chemical potential. The solute's conformation isn't searched again among the waters, so it may keep an inner hydrogen bond that they would really open. A free ligand, or an ion with only water's ligands, usually has the mean of two or three independent searches. Any CCSD(T) value with outer waters is ωB97M-V's, plus what CCSD(T) changes in the reaction without them, in which each proton is for this counted as H₃O⁺ less H₂O. There is none if a species has another form among the waters.", "free_energies": "All methods share the terms for nuclear motion: a rigid rotor with B3LYP-D4's unscaled harmonic vibrations, from differences of its forces, with Grimme's free-rotor entropy for modes under about 100 cm⁻¹. Small imaginary wavenumbers, which waters' nearly free turns often give, count as real. The terms include the spin's multiplicity and the symmetry number, which for a complex and its clusters is that of its donors on the nearest ideal polyhedron, halved if it's chiral and its ligand isn't. A linear complex has the whole molecule's, if that is larger. Other forms, conformers and orbital degeneracy aren't counted. Solutes are at 1 mol/L, and water is the pure liquid.", "energies": "Final energies are single points by PySCF, in the def2-TZVPD basis with density fitting, in SMD's continuum of water at 25 °C, with SMD18's radii for Br and I and at least 2 Å for each metal. Elements past Kr have def2's scalar-relativistic core potentials, and there is no other relativity, no spin–orbit coupling and no counterpoise correction. The second continuum is C-PCM, with 1.2 times the van der Waals radii (1.32 Å for H, and at least 2.4 Å for metals) and no surface tensions. The values in a vacuum are on the same structures. There most ions with two or more negative charges don't bind their last electrons, which only the basis holds in. Open shells are unrestricted. Several fillings of the centre's open shell were tried where its levels lie close. ", "water": "With outer waters, a water molecule's chemical potential is the step from (H₂O)₁₂ to (H₂O)₁₃, by the means of about 16 searches of each. Without them, it's that of one molecule in the continuum, at 55.34 mol/L.", "properties": "Charges, spins and Wiberg's bond orders are of ωB97M-V's orbitals in SMD, in intrinsic atomic orbitals that are built on the free atoms' Hartree–Fock orbitals. The frontier levels are that calculation's too, where the lowest empty one is often a diffuse state, and the dipole is about the centre of mass.", "tests": "Of 464 species that were searched again with twice the starts, 13 came out over 14 kJ/mol lower with outer waters, which is 2.5 powers of ten in a constant, and 13 as much higher. The largest fall was 25 kJ/mol. Of 925 searches of outer waters on ions that had several, 1 ended over 25 kJ/mol above their middle one, or the lower of two. Such a stray is left out, but wouldn't be noticed in a complex with a ligand, which nearly always has only one. In 189 reactions with no outer waters, ωB97M-V/def2-QZVPPD was 2.9 kJ/mol from the main method on average (4.2% of their free energies' mean size). In 189 reactions with no outer waters, ωB97M-V by Psi4 was 0.9 kJ/mol from the main method on average (1.3% of their free energies' mean size).", "runs": "The runs below include those on rival forms, whose warnings needn't apply to the forms that are used."}, "results": [{"model": "with 12 outer waters", "equation": "[Ni(H₂O)₆]²⁺ + C₄H₅NO₄²⁻ ⇌ [Ni(C₄H₅NO₄)(H₂O)₃] + 3 H₂O", "known_error": "Against 553 binding constants that were measured, or follow from measured constants, ωB97M-V's values with 12 outer waters were 2.5 powers of ten off on average (50% of their mean size), with a mean error of +1.8. The other methods' average misses were: PBE0-D3(BJ) 3.3, r²SCAN-D4 2.9, CCSD(T) 2.5 (on 131). Between like-charged cases that differ only in the ion or the ligand, the 2741 changes were off by 67% of their measured mean size, and 92% of the 1754 of a power of ten or more had the right sign. Within one oxidation state, the 2708 changes were off by 67% of their measured mean size, and 92% of the 1736 of a power of ten or more had the right sign. The check of ωB97M-V, whose marks were 2 powers of ten, 50% and 85%, was missed. For the 80 with a ligand that we class, like this one, as binding by three or more donors, the mean error was +6.2, with a standard deviation of 4.0. For the 77 with this case's charges, the mean error was +2.1, with a standard deviation of 2.1. For the 43 with this ion, the mean error was +3.4, with a standard deviation of 2.5. Too few have this ligand to give an error for those.", "scatter": "Independent searches of one solute's outer waters scatter by about 6 kJ/mol, which here is a standard deviation of about 1.3 in the value.", "log₁₀ K of binding": {"ωB97M-V": 13.5, "PBE0-D3(BJ)": 15.2, "r²SCAN-D4": 15.4}, "agreement": "The 3 methods agree in sign, and span 1.9, or 14% of ωB97M-V's value. They share the structures and the model of the water, whose errors aren't in that spread."}, {"model": "with no outer waters", "equation": "[Ni(H₂O)₆]²⁺ + C₄H₅NO₄²⁻ ⇌ [Ni(C₄H₅NO₄)(H₂O)₃] + 3 H₂O", "known_error": "Against 553 binding constants that were measured, or follow from measured constants, ωB97M-V's values with no outer waters were 9.3 powers of ten off on average (185% of their mean size), with a mean error of +9.3. The other methods' average misses were: PBE0-D3(BJ) 10.0, r²SCAN-D4 10.1, LC-ωPBE-D3(BJ) 10.4, CCSD(T) 9.1 (on 188). Between like-charged cases that differ only in the ion or the ligand, the 2741 changes were off by 121% of their measured mean size, and 93% of the 1754 of a power of ten or more had the right sign. Within one oxidation state, the 2708 changes were off by 120% of their measured mean size, and 93% of the 1736 of a power of ten or more had the right sign. The check of ωB97M-V, whose marks were 2 powers of ten, 50% and 85%, was missed. For the 80 with a ligand that we class, like this one, as binding by three or more donors, the mean error was +16.8, with a standard deviation of 9.9. For the 77 with this case's charges, the mean error was +10.2, with a standard deviation of 3.4. For the 43 with this ion, the mean error was +9.3, with a standard deviation of 5.4. Too few have this ligand to give an error for those.", "log₁₀ K of binding": {"ωB97M-V": 22.6, "PBE0-D3(BJ)": 23.3, "r²SCAN-D4": 23.4, "LC-ωPBE-D3(BJ)": 24.8}, "agreement": "The 4 methods agree in sign, and span 2.2, or 10% of ωB97M-V's value. They share the structures and the model of the water, whose errors aren't in that spread.", "in_another_continuum": {"ωB97M-V in C-PCM": 29.9}}], "free_energy's_parts_kJ_per_mol": {"ωB97M-V energy in a vacuum": -1476.4, "ωB97M-V SMD solvation": 1386.9, "B3LYP-D4 nuclear motion, with spin and symmetry": -39.5, "total with no outer waters": -129.1, "ωB97M-V change to the model with outer waters": 52.1, "total with 12 outer waters": -76.9}, "species": [{"species": "[Ni(H₂O)₆]²⁺", "spin": "triplet", "spins_tried": ["triplet"], "ωB97M-V_⟨S²⟩": 2.003, "coordination_number": 6, "shape": "octahedral", "bonds_to_the_centre": [{"donor": "H₂O", "B3LYP-D4_lengths_Å": [2.083, 2.084, 2.085, 2.086, 2.086, 2.088], "ωB97M-V_bond_orders": [0.17, 0.17, 0.17, 0.17, 0.17, 0.16]}], "ωB97M-V_charges_e": {"Ni": 1.42, "H₂O, on average": 0.1}, "ωB97M-V_spin_on_the_centre": 1.78, "most_positive_proton": {"on": "O", "ωB97M-V_charge_e": 0.436, "B3LYP-D4_bond_length_Å": 0.972}, "ωB97M-V_levels_eV": {"highest filled": -11.33, "lowest empty": 0.349}, "ωB97M-V_dipole_D": 3.65, "ωB97M-V_SMD_solvation_energy_kJ_per_mol": -916.6, "B3LYP-D4_zero_point_energy_kJ_per_mol": 390.5, "B3LYP-D4_symmetric_stretch_of_the_bonds_to_the_centre_cm⁻¹": 361, "symmetry_number": 24, "searched": {"relaxations by the learned potential": 264, "constitutions ranked by DFT": 7, "forms that DFT began to relax": 5}, "its_clusters_with_outer_waters": [{"hydrogen_bonds_given_to_the_outer_waters": 12, "hydrogen_bonds_taken_from_them": 6, "ωB97M-V_charge_on_them_e": 0.51, "B3LYP-D4_bonds_to_the_centre_Å": {"H₂O": [2.1, 2.103, 2.104, 2.112, 2.113, 2.114]}, "ωB97M-V_chemical_potential_less_that_with_no_outer_waters_kJ_per_mol": -19.2}, {"hydrogen_bonds_given_to_the_outer_waters": 12, "hydrogen_bonds_taken_from_them": 5, "ωB97M-V_charge_on_them_e": 0.55, "B3LYP-D4_bonds_to_the_centre_Å": {"H₂O": [2.098, 2.099, 2.101, 2.102, 2.119, 2.124]}, "ωB97M-V_chemical_potential_less_that_with_no_outer_waters_kJ_per_mol": -19.9}, {"hydrogen_bonds_given_to_the_outer_waters": 12, "hydrogen_bonds_taken_from_them": 5, "ωB97M-V_charge_on_them_e": 0.56, "B3LYP-D4_bonds_to_the_centre_Å": {"H₂O": [2.079, 2.094, 2.108, 2.108, 2.121, 2.14]}, "ωB97M-V_chemical_potential_less_that_with_no_outer_waters_kJ_per_mol": -19.3}]}, {"species": "C₄H₅NO₄²⁻", "spin": "singlet", "most_positive_proton": {"on": "N", "ωB97M-V_charge_e": 0.29, "B3LYP-D4_bond_length_Å": 1.021}, "ωB97M-V_most_negative_donor's_charge_e": -0.79, "ωB97M-V_levels_eV": {"highest filled": -8.941, "lowest empty": 1.129}, "ωB97M-V_dipole_D": 2.37, "ωB97M-V_SMD_solvation_energy_kJ_per_mol": -837.8, "B3LYP-D4_zero_point_energy_kJ_per_mol": 254.8, "symmetry_number": 1, "searched": {"relaxations by the learned potential": 220, "constitutions ranked by DFT": 1, "forms that DFT began to relax": 4}, "its_clusters_with_outer_waters": [{"hydrogen_bonds_given_to_the_outer_waters": 0, "hydrogen_bonds_taken_from_them": 10, "ωB97M-V_charge_on_them_e": -0.73, "ωB97M-V_chemical_potential_less_that_with_no_outer_waters_kJ_per_mol": -39.3}, {"hydrogen_bonds_given_to_the_outer_waters": 0, "hydrogen_bonds_taken_from_them": 10, "ωB97M-V_charge_on_them_e": -0.72, "ωB97M-V_chemical_potential_less_that_with_no_outer_waters_kJ_per_mol": -39.4}, {"hydrogen_bonds_given_to_the_outer_waters": 0, "hydrogen_bonds_taken_from_them": 9, "ωB97M-V_charge_on_them_e": -0.73, "ωB97M-V_chemical_potential_less_that_with_no_outer_waters_kJ_per_mol": -26.5}]}, {"species": "[Ni(C₄H₅NO₄)(H₂O)₃]", "spin": "triplet", "spins_tried": ["triplet"], "ωB97M-V_⟨S²⟩": 2.003, "coordination_number": 6, "shape": "octahedral", "opposite_each_other": ["H₂O and amine N of C₄H₅NO₄", "H₂O and carboxyl O (like atom 2) of C₄H₅NO₄", "H₂O and carboxyl O (like atom 4) of C₄H₅NO₄"], "bonds_to_the_centre": [{"donor": "carboxyl O (like atom 4) of C₄H₅NO₄", "B3LYP-D4_lengths_Å": [2.041], "ωB97M-V_bond_orders": [0.2]}, {"donor": "carboxyl O (like atom 2) of C₄H₅NO₄", "B3LYP-D4_lengths_Å": [2.06], "ωB97M-V_bond_orders": [0.19]}, {"donor": "amine N of C₄H₅NO₄", "B3LYP-D4_lengths_Å": [2.063], "ωB97M-V_bond_orders": [0.23]}, {"donor": "H₂O", "B3LYP-D4_lengths_Å": [2.124, 2.127, 2.127], "ωB97M-V_bond_orders": [0.14, 0.14, 0.14]}], "ωB97M-V_charges_e": {"Ni": 1.36, "C₄H₅NO₄": -1.61, "H₂O, on average": 0.08}, "ωB97M-V_spin_on_the_centre": 1.75, "most_positive_proton": {"on": "O", "ωB97M-V_charge_e": 0.431, "B3LYP-D4_bond_length_Å": 0.971}, "ωB97M-V_levels_eV": {"highest filled": -9.494, "lowest empty": 0.612}, "ωB97M-V_dipole_D": 22.17, "ωB97M-V_SMD_solvation_energy_kJ_per_mol": -275.2, "B3LYP-D4_zero_point_energy_kJ_per_mol": 459.3, "symmetry_number": 1, "searched": {"relaxations by the learned potential": 264, "constitutions ranked by DFT": 32, "forms that DFT began to relax": 9}, "other_forms": [{"form": "[Ni(C₄H₅NO₄)(H₂O)₄]", "spin": "triplet", "shape": "octahedral", "donors": {"amine N of C₄H₅NO₄": 1, "carboxyl O (like atom 4) of C₄H₅NO₄": 1, "H₂O": 4}, "free_energy_above_it_with_no_outer_waters_kJ_per_mol": {"ωB97M-V": 25.0, "PBE0-D3(BJ)": 22.4, "r²SCAN-D4": 22.5, "LC-ωPBE-D3(BJ)": 26.5}}], "B3LYP-D4_harmonic_wavenumbers_cm⁻¹": "11i 48 66 66 82 100 105 123 126 136 144 179 204 226 248 261 286 311 326 342 358 423 435 448 455 487 543 550 560 563 609 614 693 726 837 864 907 954 1010 1046 1112 1165 1225 1329 1338 1352 1385 1422 1434 1574 1582 1584 1588 1596 1626 3050 3078 3118 3480 3552 3751 3752 3754 3825 3826 3829", "B3LYP-D4_atoms_Å": "Ni 0.000 0.000 0.000; N -0.807 1.899 -0.006; C 0.253 2.711 0.621; C 0.213 2.569 2.149; C 0.367 1.171 2.758; O 0.290 0.132 2.016; O 0.541 1.106 3.994; C 1.625 2.280 0.062; O 1.707 1.086 -0.389; O 2.570 3.089 0.102; H -1.690 2.003 0.500; H -0.979 2.214 -0.963; H 0.124 3.779 0.387; H -0.754 2.959 2.511; H 0.984 3.215 2.592; O -0.309 -0.389 -2.068; O 1.086 -1.825 0.035; O -1.841 -1.013 0.331; H 0.325 0.099 -2.619; H -1.184 -0.110 -2.384; H 1.184 -2.164 0.940; H 0.675 -2.549 -0.464; H -1.865 -1.914 -0.033; H -2.003 -1.123 1.282", "its_clusters_with_outer_waters": [{"hydrogen_bonds_given_to_the_outer_waters": 6, "hydrogen_bonds_taken_from_them": 6, "ωB97M-V_charge_on_them_e": 0.02, "B3LYP-D4_bonds_to_the_centre_Å": {"carboxyl O (like atom 2) of C₄H₅NO₄": [2.071], "carboxyl O (like atom 4) of C₄H₅NO₄": [2.08], "amine N of C₄H₅NO₄": [2.083], "H₂O": [2.104, 2.111, 2.115]}, "ωB97M-V_chemical_potential_less_that_with_no_outer_waters_kJ_per_mol": -29.4}], "the_first_cluster's_B3LYP-D4_atoms_Å": "Ni 0.000 0.000 0.000; N -0.049 2.077 0.138; C 1.099 2.396 1.011; C 0.721 2.243 2.490; C 0.260 0.864 2.941; O 0.021 -0.038 2.079; O 0.127 0.667 4.178; C 2.285 1.478 0.655; O 2.023 0.443 -0.041; O 3.420 1.763 1.090; H -0.907 2.491 0.508; H 0.090 2.478 -0.792; H 1.437 3.433 0.863; H -0.095 2.947 2.728; H 1.571 2.539 3.120; O -0.152 -0.007 -2.098; O 0.562 -2.038 0.051; O -2.057 -0.470 0.054; H 0.739 -0.203 -2.473; H -0.756 -0.745 -2.355; H 1.251 -2.118 0.768; H -0.131 -2.683 0.316; H -2.244 -1.049 -0.729; H -2.257 -1.003 0.851; O -2.096 -1.893 -2.252; H -1.875 -2.841 -2.072; H -2.834 -1.889 -2.904; O -1.074 -4.071 1.112; H -0.241 -4.430 1.501; H -1.424 -3.402 1.747; O 4.575 -0.690 1.707; H 4.239 0.195 1.424; H 5.146 -0.984 0.981; O 1.812 -3.126 -2.149; H 1.136 -3.322 -2.814; H 1.309 -2.785 -1.370; O 2.529 -0.465 -2.635; H 2.423 -1.438 -2.534; H 2.603 -0.135 -1.715; O -4.172 -1.768 -4.076; H -3.887 -1.991 -4.977; H -4.887 -2.396 -3.887; O 1.406 -4.928 2.013; H 1.903 -4.079 1.961; H 1.818 -5.502 1.349; O -1.880 -1.889 2.524; H -2.230 -1.657 3.410; H -1.082 -1.307 2.454; O 1.268 -1.859 4.506; H 0.565 -2.518 4.615; H 0.796 -0.995 4.461; O 2.372 -2.339 2.017; H 1.997 -2.101 2.899; H 3.178 -1.780 1.898; O -1.466 -4.463 -1.574; H -1.338 -4.355 -0.601; H -0.587 -4.693 -1.914; O -2.146 -0.719 5.062; H -1.359 -0.198 4.777; H -2.844 -0.061 5.199"}], "run_times": ["a search by a learned potential (OrbMol-v2, with a cheap continuum), with single points by B3LYP-D4 in C-PCM water in PySCF, 2 runs (3 to 19 atoms): 18 to 114 s each on 8 vCPUs (AMD EPYC, Intel Xeon).", "relaxation of the likeliest forms by B3LYP-D4 in C-PCM water, in PySCF, 2 runs (14 to 19 atoms): 170 to 481 s each on 8 vCPUs (AMD EPYC, Intel Xeon).", "a search by a learned potential (OrbMol-v2, with a cheap continuum), with single points and forces by B3LYP-D4 in C-PCM water in PySCF (19 atoms): 189 s on 8 vCPUs (AMD EPYC).", "relaxation of the likeliest forms by B3LYP-D4 in C-PCM water, in PySCF (3 atoms): 17 s on 4 vCPUs (AMD EPYC).", "vibrations by B3LYP-D4 in C-PCM water, in PySCF, 2 runs (3 to 14 atoms): 5 to 383 s each on 4 vCPUs (AMD EPYC).", "def2-TZVPD single points in PySCF, in four functionals in SMD water, and in ωB97M-V also in C-PCM and a vacuum, 10 runs (3 to 24 atoms): 11 to 1,504 s each on 4 vCPUs (AMD EPYC).", "vibrations by B3LYP-D4 in C-PCM water, in PySCF, 2 runs (19 to 24 atoms): 258 to 957 s each on 16 vCPUs (AMD EPYC).", "a search of outer waters by a learned potential (OrbMol-v2, with a cheap continuum), 7 runs (50 to 60 atoms): 633 to 1,250 s each on 32 vCPUs (AMD EPYC, Intel Xeon).", "relaxation with outer waters by B3LYP-D4 in C-PCM water, in PySCF, 6 runs (50 to 55 atoms): 674 to 1,260 s each on 16 vCPUs (AMD EPYC, Intel Xeon).", "vibrations with outer waters by B3LYP-D4 in C-PCM water, in PySCF, 20 runs (50 to 60 atoms): 1,086 to 2,545 s each on 32 vCPUs (AMD EPYC, Intel Xeon).", "def2-TZVPD single points in PySCF, in three functionals in SMD water, 6 runs (50 to 55 atoms): 799 to 1,486 s each on 16 vCPUs (AMD EPYC, Intel Xeon).", "a search by a learned potential (OrbMol-v2, with a cheap continuum), with single points by B3LYP-D4 in C-PCM water in PySCF (14 atoms): 105 s on 16 vCPUs (AMD EPYC).", "a search by a learned potential (OrbMol-v2, with a cheap continuum), with single points and forces by B3LYP-D4 in C-PCM water in PySCF (30 atoms): 1,266 s on 16 vCPUs (AMD EPYC).", "relaxation of the likeliest forms by B3LYP-D4 in C-PCM water, in PySCF (30 atoms): 1,144 s on 16 vCPUs (AMD EPYC).", "def2-TZVPD single points in PySCF, in four functionals in SMD water, and in ωB97M-V also in C-PCM and a vacuum, 2 runs (27 to 30 atoms): 1,143 to 1,454 s each on 8 vCPUs (AMD EPYC).", "vibrations by B3LYP-D4 in C-PCM water, in PySCF (27 atoms): 786 s on 32 vCPUs (AMD EPYC).", "relaxation with outer waters by B3LYP-D4 in C-PCM water, in PySCF (60 atoms): 1,796 s on 32 vCPUs (AMD EPYC).", "def2-TZVPD single points in PySCF, in three functionals in SMD water (60 atoms): 1,957 s on 32 vCPUs (AMD EPYC)."]}